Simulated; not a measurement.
{"formula": "Cu2HgSiS4", "space_group": "Pmn2_1", "property": "point defect", "of": {"defect": "La on Hg's site"}, "method": {"name": "DD-RSH-CAM supercell at one k-point, with the atoms held where r²SCAN left them after a search in PBEsol, and corrected for its size", "program": "VASP 6.6.1, with our DFT code for the band gap and the permittivities, and pydefect 0.10.1 for the correction", "known_error": "Seventeen donors' levels were 0.19 eV from measured ones on average, but the six deeper than 0.1 eV were 0.4 off and the worst 1.7."}, "notes": ["Charges from +1 to −1 were calculated, in a supercell of 64 atoms whose images lie 11.8 Å apart. There, at one mean-value k-point, away from Γ, VASP relaxed nine defect structures with PBEsol, and then, with r²SCAN, the best at each charge that the defect held. A relaxation stops, often at its first step in the second functional, once it is predicted to gain under 4 meV more in the first or 8 meV in the second, and that gain is counted. One that runs out of steps may have up to 50 meV left. The size correction (after Kumagai and Oba) uses a static permittivity of 10.2 to 15.0 by axis.", "This La has its usual valence at a charge of +1, so at −1 the last electrons may be trapped on the host's atoms beside it. Only the nearest neighbours are listed, so longer bonds may be left out.", "The remaining notes are on the crystal's structure and ground state.", "r²SCAN puts Cu's and Ag's filled d levels too high, so such a compound's gap is typically 0.6 to 1.1 eV too narrow, and can close."], "caution": "Some of these results are doubtful; see the notes after them.", "structure": {"cell": {"a": 7.609, "b": 6.447, "c": 6.266}, "sites": [["Cu", "4b", 0.2489, 0.1734, 0], ["Hg", "2a", 0, 0.3478, 0.4948], ["Si", "2a", 0, 0.6813, 0.0055], ["S", "2a", 0, 0.3576, 0.0893], ["S", "2a", 0, 0.7116, 0.6647], ["S", "4b", 0.2228, 0.8407, 0.1362]], "relaxed_in": "r²SCAN", "starting_structure": "a calculated one from the Materials Project"}, "values": {"host_band_gap_eV": 2.14, "stable_charges": [1, -1], "further_charges_may_be_stable": true, "transition_levels": [{"charges": "+1/-1", "above_valence_band_eV": 2.03, "below_conduction_band_eV": 0.11}]}, "ground_state": {"method": "r²SCAN", "program": "our DFT code", "energy_above_hull_meV_per_atom": 0, "magnetic_order": "none"}, "notes_on_the_results": {"notes": ["VASP then ran DD-RSH-CAM on three of the defect's structures and on the perfect cell, with the atoms held. Those are the states that were stable in r²SCAN or might become so, and the hybrid hasn't tested any other charge. The valence-band top is the perfect cell's highest level, moved by r²SCAN's step from its k-point to the true top, and the gap of 2.1 eV is DD-RSH-CAM's by our DFT code. These values leave out spin–orbit coupling, which hardly changes the ground state's gap. DD-RSH-CAM's share of exact exchange falls from 100% at short range to 12% at long range, which is the inverse of the crystal's electronic permittivity, and is half way between at 0.4 Å. In our tests DD-RSH-CAM gives Cu₂O its measured gap, but makes those of CuCl, CuBr and CuI 0.5 to 0.8 eV too wide.", "As the Fermi level rises through the gap, the defect's charge goes from +1 to −1. (+1/−1) lies 2.03 eV above the valence-band top and 0.11 eV below the conduction-band bottom. It takes more than one electron at once, but there the charge 0 lies 0.06 eV higher, so near that a negative U isn't shown.", "Counting from the valence-band top, the study from r²SCAN's energies, in HSE06's gap of 1.6 eV, has (+1/−1) at 1.52 eV. That puts (+1/−1) 0.12 eV below HSE06's conduction-band bottom.", "At a charge of +1, it has 4 S at 2.75 to 2.82 Å, where Hg had 4 S at 2.54 to 2.59 Å, and lies 0.4 Å off the site. At a charge of −1, it has 6 S at 2.77 to 3.18 Å, where Hg had 4 S at 2.54 to 2.59 Å, and lies 0.6 Å off the site, and 2 S atoms have moved 0.6 to 0.8 Å towards the defect's site.", "At a charge of −1 at least one starting structure didn't settle, or rearranged the whole cell, and is left out. Where La has a partly filled d or f shell, its levels are less sure, since its structures and spins are r²SCAN's, and a hybrid too can misplace such a shell.", "The level (+1/−1) lies so near the conduction-band bottom that the charge −1 may not be stable."]}, "run_times": {"this_property": ["Our DFT code, r²SCAN DFPT permittivity and Born charges with their ground state (16 atoms, 120 k-points, 504-point k-mesh for the density and further k-points of its own for the field's response): 2.1 min on 16 vCPUs (AMD EPYC).", "Our DFT code, RPA@r²SCAN dielectric matrix at one q-point with its ground state (16 atoms, 2 k-points, 1,283 empty bands, 150 eV screening cutoff): 33 s on 16 vCPUs (AMD EPYC).", "Our DFT code, DD-RSH-CAM single point (16 atoms, 54 k-points): 2.3 min on 16 vCPUs (AMD EPYC).", "Our DFT code, DD-RSH-CAM's screened stand-in single point with band energies (16 atoms, 54 k-points, bands at 2 k-points): 2.5 min on 16 vCPUs (AMD EPYC).", "Our DFT code, r²SCAN single point (16 atoms, 36 k-points): 13 s on 4 vCPUs (AMD EPYC).", "Our DFT code, HSE06 single point with band energies (16 atoms, 54 k-points, bands at 2 k-points): 2.4 min on 16 vCPUs (AMD EPYC).", "Our DFT code, r²SCAN single point with band energies (16 atoms, 64 k-points, bands at 4 k-points): 13 s on 4 vCPUs (AMD EPYC).", "Our DFT code, r²SCAN DFPT Γ-point phonons, permittivity and Born charges with their ground state (16 atoms, 120 k-points, 504-point k-mesh for the density and further k-points of its own for the field's response): 3.1 min on 16 vCPUs (AMD EPYC).", "pydefect, finite-size charge corrections, 11 runs: 2 s each on 4 vCPUs, summing to 22 s.", "Its runs, timed or not, include those on the perfect crystal, and the semilocal search for the defect's structures."]}}